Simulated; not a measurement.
{"series": "Ions by the loss of F from TiFClₙ, in the gas", "what_changes": "the number of Cl ligands, n", "about": "These values are gathered from the members' own records, and the series may have further members that aren't given here. A pair of members is compared in the methods that have both. The methods disagree on it if two put it in opposite orders, each by more than any stated margin, and it's otherwise too close to tell if one is within that margin. Signs are counted likewise. A percentage is null where the mean size is within the margin. Agreement between methods doesn't show that they're right.", "quantities": [{"quantity": "the threshold at 0 K of dissociative attachment, with the electron on what is lost, in eV", "methods_and_checks": ["A threshold is the least energy that an electron has to bring for the parts at rest, with no barrier or resonance calculated, and a negative one means that the step gives out energy. Single points in PySCF, in a triple-zeta basis with diffuse functions (quadruple zeta for CCSD(T)), on ωB97X-D3(BJ) structures, with a shared spin–orbit shift and, unless the value is vertical, zero-point energy. A member may never have been made. Each ion has the lowest form that any start reached. Other isomers weren't searched for, and may lie lower. Thresholds of attachment aren't checked against measurements."], "members": [{"member": "e⁻ + TiF → Ti + F⁻", "note": "The methods disagree on the spin of Ti: the quintet is lower in r²SCAN-D4, by up to 0.37 eV. The relaxed Ti is taken as the triplet in every method.", "ωB97M-V": 2.41, "PBE0-D3(BJ)": 2.83, "r²SCAN-D4": 3.28, "B2GP-PLYP-D3(BJ)": 2.35, "CCSD(T)": 2.36}, {"member": "e⁻ + TiFCl → TiCl + F⁻", "ωB97M-V": 3.05, "PBE0-D3(BJ)": 3.02, "r²SCAN-D4": 3.11, "B2GP-PLYP-D3(BJ)": 3.07, "CCSD(T)": 3.21}, {"member": "e⁻ + TiFCl2 → TiCl2 + F⁻", "ωB97M-V": 2.64, "PBE0-D3(BJ)": 2.73, "r²SCAN-D4": 2.97, "B2GP-PLYP-D3(BJ)": 2.67, "CCSD(T)": 2.84}, {"member": "e⁻ + TiFCl3 → TiCl3 + F⁻", "ωB97M-V": 1.93, "PBE0-D3(BJ)": 2.1, "r²SCAN-D4": 2.48, "B2GP-PLYP-D3(BJ)": 2.19, "CCSD(T)": 2.24}], "agreement": {"margin": 0.05, "all methods": {"on_each_member's_sign": {"agree": 4, "disagree": 0}, "on_each_pair's_order": {"agree": 4, "disagree": 2}}, "PBE0-D3(BJ) against ωB97M-V": {"on_each_member's_sign": {"agree": 4, "disagree": 0}, "on_each_pair's_order": {"agree": 5, "disagree": 1}, "mean_difference": 0.163, "mean_absolute_difference_as_percent_of_the_mean_size": 7.1, "mean_absolute_difference_in_changes_between_members_as_percent_of_their_mean_size": 39.8}, "r²SCAN-D4 against ωB97M-V": {"on_each_member's_sign": {"agree": 4, "disagree": 0}, "on_each_pair's_order": {"agree": 4, "disagree": 2}, "mean_difference": 0.452, "mean_absolute_difference_as_percent_of_the_mean_size": 18.0, "mean_absolute_difference_in_changes_between_members_as_percent_of_their_mean_size": 73.8}, "B2GP-PLYP-D3(BJ) against ωB97M-V": {"on_each_member's_sign": {"agree": 4, "disagree": 0}, "on_each_pair's_order": {"agree": 6, "disagree": 0}, "mean_difference": 0.0625, "mean_absolute_difference_as_percent_of_the_mean_size": 3.7, "mean_absolute_difference_in_changes_between_members_as_percent_of_their_mean_size": 27.0}, "CCSD(T) against ωB97M-V": {"on_each_member's_sign": {"agree": 4, "disagree": 0}, "on_each_pair's_order": {"agree": 6, "disagree": 0}, "mean_difference": 0.155, "mean_absolute_difference_as_percent_of_the_mean_size": 7.2, "mean_absolute_difference_in_changes_between_members_as_percent_of_their_mean_size": 31.2}}}, {"quantity": "the threshold at 0 K of dissociative ionisation, in eV", "methods_and_checks": ["A threshold is the least energy that an electron has to bring for the parts at rest, with no barrier or resonance calculated, and a negative one means that the step gives out energy. Single points in PySCF, in a triple-zeta basis with diffuse functions (quadruple zeta for CCSD(T)), on ωB97X-D3(BJ) structures, with a shared spin–orbit shift and, unless the value is vertical, zero-point energy. A member may never have been made. Each ion has the lowest form that any start reached. Other isomers weren't searched for, and may lie lower. The check that follows covers only the members that are marked as within it. On 16 measured thresholds of dissociative ionisation (of halomethanes, three hydrides and three carbonyls), ωB97M-V is off by a mean of 0.25 eV (2.1%), which passes the limit of 3% that was set beforehand, as do its trends."], "members": [{"member": "e⁻ + TiF → Ti⁺ + F + 2 e⁻", "note": "ωB97M-V is 0.44 eV from CCSD(T) for this value, so the main value is unsure.", "ωB97M-V": 12.34, "PBE0-D3(BJ)": 12.47, "r²SCAN-D4": 12.68, "B2GP-PLYP-D3(BJ)": 12.52, "CCSD(T)": 12.78}, {"member": "e⁻ + TiFCl → TiCl⁺ + F + 2 e⁻", "ωB97M-V": 13.29, "PBE0-D3(BJ)": 13.29, "r²SCAN-D4": 13.58, "B2GP-PLYP-D3(BJ)": 13.38, "CCSD(T)": 13.55}, {"member": "e⁻ + TiFCl3 → TiCl3⁺ + F + 2 e⁻", "ωB97M-V": 14.44, "PBE0-D3(BJ)": 14.3, "r²SCAN-D4": 14.44, "B2GP-PLYP-D3(BJ)": 14.3, "CCSD(T)": 14.44}], "agreement": {"margin": 0.05, "all methods": {"on_each_member's_sign": {"agree": 3, "disagree": 0}, "on_each_pair's_order": {"agree": 3, "disagree": 0}}, "PBE0-D3(BJ) against ωB97M-V": {"on_each_member's_sign": {"agree": 3, "disagree": 0}, "on_each_pair's_order": {"agree": 3, "disagree": 0}, "mean_difference": -0.00333, "mean_absolute_difference_as_percent_of_the_mean_size": 0.7, "mean_absolute_difference_in_changes_between_members_as_percent_of_their_mean_size": 12.9}, "r²SCAN-D4 against ωB97M-V": {"on_each_member's_sign": {"agree": 3, "disagree": 0}, "on_each_pair's_order": {"agree": 3, "disagree": 0}, "mean_difference": 0.21, "mean_absolute_difference_as_percent_of_the_mean_size": 1.6, "mean_absolute_difference_in_changes_between_members_as_percent_of_their_mean_size": 16.2}, "B2GP-PLYP-D3(BJ) against ωB97M-V": {"on_each_member's_sign": {"agree": 3, "disagree": 0}, "on_each_pair's_order": {"agree": 3, "disagree": 0}, "mean_difference": 0.0433, "mean_absolute_difference_as_percent_of_the_mean_size": 1.0, "mean_absolute_difference_in_changes_between_members_as_percent_of_their_mean_size": 15.2}, "CCSD(T) against ωB97M-V": {"on_each_member's_sign": {"agree": 3, "disagree": 0}, "on_each_pair's_order": {"agree": 3, "disagree": 0}, "mean_difference": 0.233, "mean_absolute_difference_as_percent_of_the_mean_size": 1.7, "mean_absolute_difference_in_changes_between_members_as_percent_of_their_mean_size": 21.0}}}, {"quantity": "the threshold at 0 K of dissociative attachment, with the electron on what remains, in eV", "methods_and_checks": ["A threshold is the least energy that an electron has to bring for the parts at rest, with no barrier or resonance calculated, and a negative one means that the step gives out energy. Single points in PySCF, in a triple-zeta basis with diffuse functions (quadruple zeta for CCSD(T)), on ωB97X-D3(BJ) structures, with a shared spin–orbit shift and, unless the value is vertical, zero-point energy. A member may never have been made. Each ion has the lowest form that any start reached. Other isomers weren't searched for, and may lie lower. Thresholds of attachment aren't checked against measurements."], "members": [{"member": "e⁻ + TiF → Ti⁻ + F", "ωB97M-V": 5.68, "PBE0-D3(BJ)": 5.67, "r²SCAN-D4": 5.74, "B2GP-PLYP-D3(BJ)": 5.82, "CCSD(T)": 5.8}, {"member": "e⁻ + TiFCl → TiCl⁻ + F", "ωB97M-V": 5.22, "PBE0-D3(BJ)": 5.26, "r²SCAN-D4": 5.52, "B2GP-PLYP-D3(BJ)": 5.29, "CCSD(T)": 5.26}, {"member": "e⁻ + TiFCl3 → TiCl3⁻ + F", "note": "ωB97M-V is 0.54 eV from CCSD(T) for this value, so the main value is unsure. CCSD(T) is unsure, since its triples move it by 0.95 eV for this value.", "ωB97M-V": 3.08, "PBE0-D3(BJ)": 3.29, "r²SCAN-D4": 3.93, "B2GP-PLYP-D3(BJ)": 3.54, "CCSD(T)": 3.63}], "agreement": {"margin": 0.05, "all methods": {"on_each_member's_sign": {"agree": 3, "disagree": 0}, "on_each_pair's_order": {"agree": 3, "disagree": 0}}, "PBE0-D3(BJ) against ωB97M-V": {"on_each_member's_sign": {"agree": 3, "disagree": 0}, "on_each_pair's_order": {"agree": 3, "disagree": 0}, "mean_difference": 0.08, "mean_absolute_difference_as_percent_of_the_mean_size": 1.9, "mean_absolute_difference_in_changes_between_members_as_percent_of_their_mean_size": 8.5}, "r²SCAN-D4 against ωB97M-V": {"on_each_member's_sign": {"agree": 3, "disagree": 0}, "on_each_pair's_order": {"agree": 3, "disagree": 0}, "mean_difference": 0.403, "mean_absolute_difference_as_percent_of_the_mean_size": 8.7, "mean_absolute_difference_in_changes_between_members_as_percent_of_their_mean_size": 30.4}, "B2GP-PLYP-D3(BJ) against ωB97M-V": {"on_each_member's_sign": {"agree": 3, "disagree": 0}, "on_each_pair's_order": {"agree": 3, "disagree": 0}, "mean_difference": 0.223, "mean_absolute_difference_as_percent_of_the_mean_size": 4.8, "mean_absolute_difference_in_changes_between_members_as_percent_of_their_mean_size": 15.0}, "CCSD(T) against ωB97M-V": {"on_each_member's_sign": {"agree": 3, "disagree": 0}, "on_each_pair's_order": {"agree": 3, "disagree": 0}, "mean_difference": 0.237, "mean_absolute_difference_as_percent_of_the_mean_size": 5.1, "mean_absolute_difference_in_changes_between_members_as_percent_of_their_mean_size": 19.6}}}]}